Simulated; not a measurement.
{"formula": "TiBrCl3", "space_group": "Pmn2_1", "property": "band gap", "method": {"name": "HSE06, without phonons or spin–orbit coupling, but for the values that name the coupling", "program": "dft", "known_error": "In our tests on crystals of molecules or rare-gas atoms, HSE06's gap was 2 to 4.6 eV narrower than our G₀W₀'s and 3.8 narrower than one measured band gap, though 0.3 above one edge of absorption."}, "notes": ["Coordinates of k are in the reciprocal axes of the conventional cell."], "values": {"band_gap_eV": 4.06, "gap_type": "indirect", "valence_top_at": "zone-boundary point k = (0, 0.5, 0)", "conduction_bottom_at": "zone-boundary point k = (0.5, 0.5, 0.5)", "least_direct_gap_eV": 4.13, "least_direct_gap_at": "zone-boundary point k = (0, 0.5, 0)", "band_gap_with_spin_orbit_eV": 4.03}, "structure": {"cell": {"a": 7.539, "b": 6.55, "c": 6.135}, "sites": [["Ti", "2a", 0, 0.1795, 0], ["Br", "2a", 0, 0.8445, 0.1208], ["Cl", "2a", 0, 0.1833, 0.6455], ["Cl", "4b", 0.2367, 0.3328, 0.1196]], "relaxed_in": "r²SCAN+rVV10", "starting_structure": "a calculated one from the Alexandria database"}, "ground_state": {"method": "r²SCAN+rVV10", "program": "dft", "energy_above_hull_meV_per_atom": 13, "band_gap_eV": 3.13, "magnetic_order": "none"}, "notes_on_the_results": {"notes": ["The gap with spin–orbit coupling is HSE06's, less the 0.03 eV that the coupling takes from the gap in r²SCAN on this structure."]}, "run_times": {"this_property": ["HSE06 single point with band energies (10 atoms, 3×3×3 k-mesh, bands at 8 k-points): 21 s on 16 vCPUs (Intel Xeon).", "r²SCAN single point, 2 runs (10 atoms): 15 s (36 k-points) and 21 s (150 k-points) on 4 vCPUs (Intel Xeon).", "r²SCAN single point with band energies (10 atoms, 36 k-points, bands at 74 k-points): 9 s on 16 vCPUs (Intel Xeon).", "r²SCAN single point with band energies (10 atoms, 36 k-points, bands at 33 k-points): 28 s on 4 vCPUs (Intel Xeon).", "r²SCAN+SOC single point with band energies (10 atoms, 36 k-points, with a search for the band edges over many further k-points): 39 s on 16 vCPUs (Intel Xeon).", "Together these used 23 vCPU-minutes.", "Of these, the runs added for a study of the band edges with spin–orbit coupling (methods run: r²SCAN, r²SCAN+SOC) used 17 vCPU-minutes.", "A calculation may also rest on runs that weren't added for it."]}}